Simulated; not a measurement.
{"formula": "Cs5Sb8", "space_group": "P2_1/c", "property": "orbital make-up of the electronic states", "method": {"name": "r²SCAN+rVV10, with Löwdin's projections of the states", "program": "our DFT code", "known_error": "In our tests on 61 crystals, our DFT code and VASP agreed within 0.05 eV on a centre and 1 point on a share nine times in ten, but another choice of orbitals often changes a share by 10 to 60% of itself, and typically moves a centre by 0.1 eV, or by 0.3 for an early metal's d and 0.7 for a metal's p."}, "notes": ["Our DFT code projects the states on free atoms' orbitals, made orthogonal by Löwdin's method, and our own script averages over energy, so counts and shares are approximate.", "A shell's centre is the mean energy of the middle 80% of its filled states, over all its element's atoms, and its marks are the means around their 10% and 90% points. Its count includes its share of the bonds, so a formally empty shell has one too.", "Energies are from the valence-band top, and states are counted down to −17 eV. A shell may have gaps between its marks, so its centre is a mean and needn't be a level. Weight in a distant band can pull a mark far out, and the centre too.", "The shares of the highest filled and the lowest empty state are means over any states that are degenerate with them. Those within 0.3 eV can differ, since a flatter band nearby can outweigh that state.", "The rest of the states lies in shells that aren't named, such as most elements' outer s, or in no orbital, as between the atoms. Most metals' empty p shells aren't projected on, so their neighbours' counts and shares take in part of that weight.", "The empty d shell of Cs isn't projected on, so the other atoms' shares take in part of that weight.", "These states are calculated without spin–orbit coupling, which would split Cs 5p and Sb 5p.", "The remaining notes are on the crystal's structure and ground state.", "Without spin–orbit coupling, a narrow gap in r²SCAN+rVV10 of a compound of Sb, Te, Hg or Tl can be too wide as well as too narrow."], "structure": {"cell": {"a": 7.236, "b": 11.417, "c": 27.764, "beta": 96.33}, "sites": [["Cs", "4e", 0.0219, 0.0704, 0.4269], ["Cs", "4e", 0.2137, 0.5342, 0.2435], ["Cs", "4e", 0.2428, 0.1007, 0.0211], ["Cs", "4e", 0.2636, 0.1922, 0.19], ["Cs", "4e", 0.4716, 0.6857, 0.6208], ["Sb", "4e", 0.0178, 0.2066, 0.8165], ["Sb", "4e", 0.029, 0.0434, 0.8911], ["Sb", "4e", 0.1936, 0.6427, 0.8366], ["Sb", "4e", 0.2554, 0.7472, 0.4759], ["Sb", "4e", 0.3061, 0.6309, 0.743], ["Sb", "4e", 0.3089, 0.6362, 0.3869], ["Sb", "4e", 0.4381, 0.0977, 0.5279], ["Sb", "4e", 0.4846, 0.0237, 0.626]], "relaxed_in": "r²SCAN+rVV10", "starting_structure": "a measured one from the Crystallography Open Database"}, "values": {"filled_shells": {"Cs 5p": {"electrons_per_atom": 6.0, "centre_eV": -9.56, "lower_mark_eV": -9.9, "upper_mark_eV": -9.2}, "Sb 5s": {"electrons_per_atom": 1.7, "centre_eV": -8.96, "lower_mark_eV": -11.4, "upper_mark_eV": -5.3}, "Sb 5p": {"electrons_per_atom": 3.6, "centre_eV": -2.24, "lower_mark_eV": -6.3, "upper_mark_eV": -0.5}}, "shares_within_0.3_eV_of_the_valence_band_top_percent": {"Sb 5p": 89, "Sb 5s": 2, "the rest": 9}, "shares_within_0.3_eV_of_the_conduction_band_bottom_percent": {"Sb 5p": 69, "Sb 5s": 11, "the rest": 20}, "shares_of_the_highest_filled_state_percent": {"Sb 5p": 90, "Sb 5s": 3, "the rest": 7}, "shares_of_the_lowest_empty_state_percent": {"Sb 5p": 67, "Sb 5s": 15, "the rest": 19}}, "ground_state": {"method": "r²SCAN+rVV10", "program": "our DFT code", "energy_above_hull_meV_per_atom": 2, "magnetic_order": "none"}, "notes_on_the_results": {"notes": ["The highest energy at which Cs 5p holds most of the states is −9.06 eV, and the next band begins 0.20 eV above that."]}, "run_times": {"this_property": ["Our DFT code, r²SCAN+rVV10 single point with density of states (52 atoms, 36 k-points, 120-point k-mesh for the density of states): 21 min on 16 vCPUs (Intel Xeon)."]}}